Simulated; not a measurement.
{"formula": "Li2ThAs2", "space_group": "P-3m1", "property": "band gap", "method": {"name": "HSE06, without phonons or spin–orbit coupling, but for the values that name the coupling", "program": "dft", "known_error": "In our tests on 150 semiconductors to which it gave 1 to 4 eV, HSE06 missed the measured gap by 0.3 eV on average, and was up to about 1 eV too narrow in ionic ones."}, "notes": ["The change that spin–orbit coupling makes to the gap is from HSE06 made self-consistent with it.", "In our tests on 16 gaps under 4 eV, HSE06 with the coupling was 0.2 eV narrower than measured on average, and it can be 1 eV narrower in an ionic crystal."], "structure": {"cell": {"a": 4.306, "c": 6.973}, "sites": [["Li", "2d", "1/3", "2/3", 0.38], ["Th", "1a", 0, 0, 0], ["As", "2d", "1/3", "2/3", 0.762]], "relaxed_in": "r²SCAN", "starting_structure": "a calculated one from the Open Quantum Materials Database"}, "values": {"band_gap_eV": 1.48, "gap_type": "indirect", "valence_top_at": "Γ", "conduction_bottom_at": "L", "least_direct_gap_eV": 1.84, "least_direct_gap_at": "L", "band_gap_with_spin_orbit_eV": 1.36, "least_direct_gap_with_spin_orbit_eV": 1.68}, "ground_state": {"method": "r²SCAN", "program": "dft", "energy_above_hull_meV_per_atom": 0, "band_gap_eV": 1.41, "band_gap_with_spin_orbit_eV": 1.31, "magnetic_order": "none"}, "run_times": {"this_property": ["HSE06 single point with band energies, 2 runs (5 atoms): 4 s (36 k-points, bands at 1 k-point) and 12 s (196 k-points, bands at 3 k-points) on 16 vCPUs (AMD EPYC).", "HSE06+SOC single point with band energies (5 atoms, 36 k-points, bands at 1 k-point): 23 s on 16 vCPUs (AMD EPYC).", "Together these used 10 vCPU-minutes."]}}